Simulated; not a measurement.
{"formula": "Na2ZrSi2O7", "space_group": "P-1", "property": "Seebeck coefficient against doping and temperature", "of": {"carriers": "electrons"}, "method": {"name": "Boltzmann equation at a constant relaxation time, on r²SCAN's bands with spin–orbit coupling", "program": "The DFT code and BoltzTraP2 26.3.1", "known_error": "In our only tests with gaps over 1 eV in r²SCAN, on three oxides and TiCoSb, whose gaps reach 2.2 eV, it fell short of all 14 measured coefficients, typically by a third. Our checks add no k-points between the lines that a note describes, so a value can occasionally be off by several times what they show, above all where many bands cross near an edge, as in a supercell."}, "notes": ["Each mass is that of one parabolic band with as many electrons and the same conductivity or Seebeck coefficient.", "The values without an axis are for grains of all orientations side by side. In so low a symmetry the axes are the conductivity's principal ones, which are found anew at each doping and temperature.", "While one sign of carrier conducts, the coefficient depends on how the relaxation time changes with energy, and not on its length. The second set of values has scattering in proportion to the density of states, which in doped crystals missed measurements by more, nearly always falling short, and sometimes had the wrong sign.", "The highest power factor is sought among the dopings of 10¹⁷ to 10²¹ per cm³ that give the coefficient the carriers' own sign, and leave the Fermi level within 0.5 eV of the gap.", "Doping only moves the Fermi level in the static crystal's bands, which is crude at 10²¹ per cm³. Phonon drag and polarons are left out, and whether the crystal can be so doped or so heated isn't calculated.", "The remaining notes are on the crystal's structure and ground state.", "The gap in r²SCAN is typically 20 to 30% too narrow, by our tests."], "values": {"net_doping_per_cm3": [1e+18, 1e+19, 1e+20, 1e+21], "seebeck_coefficient_microvolt_per_K": {"300 K": [-449, -256, -99, -40], "600 K": [-612, -416, -230, -96], "900 K": [-718, -520, -326, -154]}, "seebeck_coefficient_with_scattering_by_density_of_states_microvolt_per_K": {"300 K": [-390, -197, -33, 98], "600 K": [-537, -340, -150, 18], "900 K": [-635, -436, -240, -52]}, "seebeck_coefficient_by_axis_microvolt_per_K": {"best conducting": {"300 K": [-457, -264, -109, -31], "600 K": [-617, -420, -234, -94], "900 K": [-718, -520, -325, -154]}, "second": {"300 K": [-447, -254, -97, -63], "600 K": [-617, -420, -236, -103], "900 K": [-721, -523, -328, -151]}, "third": {"300 K": [-437, -243, -81, -16], "600 K": [-596, -399, -214, -88], "900 K": [-714, -516, -322, -161]}}, "conductivity_over_relaxation_time_1e18_per_ohm_m_s": {"300 K": [0.033, 0.32, 2.2, 5.2], "600 K": [0.0096, 0.094, 0.8, 3.6], "900 K": [0.0036, 0.036, 0.34, 2.3]}, "conductivity_over_relaxation_time_by_axis_1e18_per_ohm_m_s": {"best conducting": {"300 K": [0.042, 0.41, 3.1, 8.1], "600 K": [0.013, 0.13, 1.1, 5.2], "900 K": [0.005, 0.05, 0.47, 3.2]}, "second": {"300 K": [0.033, 0.32, 2.2, 5.2], "600 K": [0.0097, 0.095, 0.81, 3.8], "900 K": [0.0037, 0.037, 0.35, 2.4]}, "third": {"300 K": [0.023, 0.22, 1.4, 2.3], "600 K": [0.006, 0.059, 0.49, 1.9], "900 K": [0.0022, 0.021, 0.2, 1.3]}}, "fermi_level_above_the_conduction_band_bottom_eV": {"300 K": [-0.07, -0.01, 0.08, 0.17], "600 K": [-0.25, -0.13, -0.01, 0.12], "900 K": [-0.49, -0.31, -0.13, 0.05]}, "conductivity_mass_in_electron_masses": {"300 K": [0.86, 0.89, 1.3, 5.4], "600 K": [2.9, 3.0, 3.5, 7.8], "900 K": [7.7, 7.8, 8.2, 12]}, "seebeck_mass_in_electron_masses": {"300 K": [0.71, 0.71, 0.77, 1.3], "600 K": [1.3, 1.3, 1.3, 1.7], "900 K": [1.9, 1.9, 1.9, 2.1]}, "highest_power_factor_over_relaxation_time_1e10_W_per_m_K2_s": {"300 K": 2.6, "600 K": 4.6, "900 K": 5.7}, "doping_at_that_power_factor_per_cm3": {"300 K": 4e+19, "600 K": 2e+20, "900 K": 6e+20}, "seebeck_coefficient_at_that_power_factor_microvolt_per_K": {"300 K": -161, "600 K": -178, "900 K": -185}, "gap_of_these_bands_eV": 5.42}, "structure": {"cell": {"a": 5.436, "b": 6.579, "c": 8.836, "alpha": 71.28, "beta": 87.13, "gamma": 85.51}, "sites": [["Na", "2i", 0.2426, 0.382, 0.1009], ["Na", "2i", 0.2624, 0.153, 0.5052], ["Zr", "2i", 0.2824, 0.791, 0.2714], ["Si", "2i", 0.1806, 0.5618, 0.664], ["Si", "2i", 0.2737, 0.8509, 0.8542], ["O", "2i", 0.0327, 0.0083, 0.7943], ["O", "2i", 0.1036, 0.5042, 0.3235], ["O", "2i", 0.215, 0.6156, 0.8339], ["O", "2i", 0.2084, 0.7801, 0.5137], ["O", "2i", 0.3358, 0.7812, 0.0412], ["O", "2i", 0.3817, 0.3719, 0.6607], ["O", "2i", 0.4781, 0.0691, 0.2521]], "relaxed_in": "r²SCAN", "starting_structure": "a measured one from the Crystallography Open Database"}, "ground_state": {"method": "r²SCAN", "program": "dft", "energy_above_hull_meV_per_atom": 0, "magnetic_order": "none"}, "notes_on_the_results": {"notes": ["The bands have a gap of 5.42 eV, against a gap of 5.42 eV without spin–orbit coupling.", "Within 0.3 eV of their bottom, the conduction bands have minima at Γ (one valley), at the zone-boundary point k = (0, 0.5, 0.5) (one valley, 0.25 eV higher) and at Γ (one valley, 0.27 eV higher). Here k is in the reciprocal axes of the conventional cell. Valleys with a barrier of under 15 meV between them count as one. Where two bands cross, the interpolation can make the crossing look like a valley.", "The sums count the calculated bands' states within 1.2 eV of the band edges, with BoltzTraP2's limit on the Fermi function's argument (fd._FD_XMAX) set to 60. For the second set, our script finds the mean squared velocity at each energy in bins of 0.005 meV, on up to eight randomly shifted k-meshes.", "BoltzTraP2 interpolated the bands from 642 k-points that symmetry leaves distinct, and misses further points near the edges by about 1 meV. The crystal's lattice planes lie up to 8.4 Å apart, so each k-point near a band edge was put on a line of 16 across the zone, at right angles to those planes. As a check, the sums were repeated with lines of half as many, and with a Fourier series that is smoother from one line to the next, each time with other random shifts. That changes the given tables of Seebeck coefficients and conductivities by 2% or less, with a coefficient's size taken as at least 86 μV/K and at most 500."]}, "run_times": {"this_property": ["r²SCAN+SOC single point with band energies, 3 runs (24 atoms, 45 k-points): from 16 s (bands at 7 k-points) to 71 s (bands at 119 k-points) on 16 vCPUs, summing to 2.2 min.", "r²SCAN+SOC single point with band energies, 3 runs (24 atoms, 45 k-points, bands at 160 k-points): 2.5 to 3.2 min each on 16 vCPUs (Intel Xeon), summing to 8.8 min.", "BoltzTraP2, band interpolation and Boltzmann transport, 3 runs (24 atoms, 20 bands): from 28 s to 42 s (both of those: 642 irreducible k-points) on 4 vCPUs (AMD EPYC), summing to 1.8 min.", "BoltzTraP2, band interpolation and search for valleys (24 atoms, 20 bands, 168 irreducible k-points): 4 s on 4 vCPUs (AMD EPYC).", "Together these used 3.1 vCPU-hours."]}}